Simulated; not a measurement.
{"formula": "SnF2", "space_group": "P4_12_12", "property": "Pockels effect", "method": {"name": "r²SCAN perturbation theory for χ⁽²⁾, the Raman tensors, the Born charges and the vibrations at Γ, in a clamped cell at 0 K and at low optical frequency", "program": "The DFT code, with our own scripts for combining those by Veithen, Gonze and Ghosez's formula", "known_error": "In our tests on ten bulk crystals with gaps over 1.5 eV in r²SCAN, a main entry was typically 16% from the measured one and 0.6 to 1.3 times it, but three or four times off against films of AlN and GaN, and other entries were rougher."}, "notes": ["r is in Voigt's notation, with x, y and z along a, b and c. Symmetry gives the entries that aren't listed, and all change sign in the inverted crystal.", "Each largest value is over all polarisations of the light and directions of the field. The field's sense, which isn't given, is the one that makes r positive, and its parts' signs follow that.", "A field E changes the refractive index n by −n³rE/2.", "The values leave out spin–orbit coupling.", "The remaining notes are on the crystal's structure and ground state.", "A real form can lie above another if it is made at high pressure or temperature. DFT can also misrank two forms, as r²SCAN puts rutile above anatase, and hcp Co above bcc.", "The gap of a halide in r²SCAN is typically 25 to 35% too narrow, by our tests."], "values": {"largest_r_pm_per_V": 0.82, "largest_n3r_pm_per_V": 4.8, "largest_n3r_over_the_permittivity_along_the_field_pm_per_V": 0.38, "of_the_largest_r": {"light_polarised": "at θ = 45° from z, at any φ", "field": "at θ = 90° from z and at the light's φ plus 90°", "electrons_part_pm_per_V": 0.0, "ions_part_pm_per_V": 0.82, "clamped_permittivity_along_the_field": 12.8, "vibrations_that_give_most": [{"frequency_cm-1": 96, "part_pm_per_V": 0.94, "kinetic_energy": "78% on Sn and 22% on F"}, {"frequency_cm-1": 42, "part_pm_per_V": -0.63, "kinetic_energy": "90% on F and 10% on Sn"}, {"frequency_cm-1": 370, "part_pm_per_V": -0.53, "kinetic_energy": "88% on F and 12% on Sn"}]}, "r_pm_per_V": {"r41": 0.82}, "electrons_parts_pm_per_V": {"r41": 0.0}, "ions_parts_pm_per_V": {"r41": 0.82}, "refractive_indices_for_light_polarised": {"across c": 1.793, "along c": 1.806}}, "structure": {"cell": {"a": 5.056, "c": 8.594}, "sites": [["Sn", "4a", 0.0024, 0.0024, 0], ["F", "8b", 0.1349, 0.2789, 0.6569]], "relaxed_in": "r²SCAN", "starting_structure": "a calculated one from the Materials Project"}, "ground_state": {"method": "r²SCAN", "program": "dft", "energy_above_hull_meV_per_atom": 8, "magnetic_order": "none"}, "notes_on_the_results": {"notes": ["The electrons' response keeps r²SCAN's own gap, which is about 3.8 eV on its k-mesh, though a mesh can miss the band edges. The cell is clamped, as above its acoustic resonances, so the part that a piezoelectric strain adds is left out.", "An assumed error of 0.06 eV/Å² in the force constants could change the largest r by about 0.34 pm/V.", "The product n³r is largest for about the same light and field as r.", "The ratio of n³r to the clamped permittivity along the field is largest for about the same light and field as r.", "The remaining notes are on the crystal's structure and ground state.", "The crystal lies 8 meV per atom above another structure of this formula, one from our own calculations in space group Pbcn."]}, "run_times": {"this_property": ["r²SCAN DFPT Raman tensors and χ⁽²⁾ with their ground state (12 atoms, 18 k-points, 75-point k-mesh for the density and further k-points of its own for the field's response): 45 s on 16 vCPUs (AMD EPYC).", "r²SCAN DFPT Γ-point phonons, permittivity and Born charges with their ground state (12 atoms, 75 k-points, further k-points of its own for the field's response): 33 s on 16 vCPUs (AMD EPYC).", "Together these used 21 vCPU-minutes."]}}